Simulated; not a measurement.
{"formula": "Bi2MgMnSe4Br2", "space_group": "C2/m", "property": "magnetic ground state among collinear orders", "method": {"name": "r²SCAN+rVV10", "program": "dft", "known_error": "On insulators without a U in our tests, it told rightly whether a magnet has a net moment or is an antiferromagnet in 124 of 135, missed measured ordered moments by 0.4 μB on average, and gave an order to 9 of 22 that really have none. Its competing phases and elements may have used any of our builds. Put on one zero, their energies agreed within 0.13 meV per atom in nine of ten, but about one magnetic run in fifty ended in another state."}, "notes": ["The moments are spins alone, and a site's is that within a sphere whose radius is about 0.4 of its atom's shortest bond.", "The values with spin–orbit coupling rest on a further run, with no atom moved and the spins started along c. All the others leave it out.", "Without spin–orbit coupling, the gap in r²SCAN+rVV10 of a compound of Pb, Bi or Po can be far wider than the real one, as it is in PbTe and Bi₂Te₃.", "With spin–orbit coupling a gap in r²SCAN+rVV10 is usually too narrow, so it needn't be nearer the real one than the gap without."], "caution": "Some of these results are doubtful; see the notes after them.", "values": {"magnetic_order": "antiferromagnetic", "kind_of_order_is_decided_in_this_method": true, "net_moment_μB_per_formula_unit": 0.0, "site_moments_μB": {"Mn": [4.34, -4.34]}, "with_spin_orbit": {"sizes_of_spin_moments_μB": {"Mn": 4.33}}, "without_it_on_the_same_k_points": {"sizes_of_spin_moments_μB": {"Mn": 4.34}}, "list_of_orders": [{"order": "the ground state's order (spins opposed in all of the Mn–Mn pairs at 4.01 Å, half at 6.81 Å and all at 9.92 Å)", "energy_meV_per_magnetic_atom": -12.3}, {"order": "spins opposed in none of the Mn–Mn pairs at 4.01 Å, all at 6.81 Å and all at 9.92 Å", "energy_meV_per_magnetic_atom": -11.2}, {"order": "spins opposed in all of the Mn–Mn pairs at 4.01 Å, half at 6.81 Å and none at 9.92 Å", "energy_meV_per_magnetic_atom": -11.0}, {"order": "spins opposed in none of the Mn–Mn pairs at 4.01 Å, all at 6.81 Å and none at 9.92 Å", "energy_meV_per_magnetic_atom": -10.5}, {"order": "parallel spins", "energy_meV_per_magnetic_atom": 0}]}, "structure": {"cell": {"a": 13.01, "b": 4.014, "c": 9.921, "beta": 90.58}, "sites": [["Bi", "4i", 0.2821, 0, 0.3016], ["Mg", "2a", 0, 0, 0], ["Mn", "2c", 0, 0, 0.5], ["Se", "4i", 0.0722, 0, 0.747], ["Se", "4i", 0.3641, 0, 0.5559], ["Br", "4i", 0.3683, 0, 0.9343]], "relaxed_in": "r²SCAN+rVV10", "starting_structure": "a calculated one from the Open Quantum Materials Database"}, "ground_state": {"method": "r²SCAN+rVV10", "program": "dft", "energy_above_hull_meV_per_atom": 7}, "notes_on_the_results": {"notes": ["By their coarse meshes of k-points, the list's energies can be several meV off.", "Spins are opposed in all of the Mn–Mn pairs at 4.01 Å. The spins form alternating (1 1 −1) layers, 3.6 Å apart.", "This is the lowest state found from six collinear starts. The list's distances and energies, per Mn, are from rougher runs with fewer k-points, on the structure relaxed from parallel spins. With the full k-points, and relaxed only where that promised a gain, this state lies 11.9 meV per Mn below parallel spins. Relaxing this order promised next to no gain, so its structure is the one to which the parallel start relaxed. In rougher runs, whose k-points may differ, another magnetic order lies only 1.1 meV per Mn above the one that is given, and has a gap in r²SCAN+rVV10 that is about 0.3 eV wider. The list leaves out further states, from −0.8 up.", "By our own fit to the orders' energies, the couplings compete. So a non-collinear order, which this search leaves out, may be lower.", "The ground state's band edges weren't searched for again with spin–orbit coupling, so its gap with that may be too wide."]}}